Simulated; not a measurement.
{"formula": "C9H4I2OS2", "space_group": "P2_1/c", "property": "relaxed structure and formation energy", "method": {"name": "r²SCAN+rVV10", "program": "dft", "known_error": "On molecular and organic crystals with hydrogen in our tests, none with a Hubbard U, it put 14 formation energies 0.1 eV per atom below their measured enthalpies, and made volumes 5% too small, on average. Its competing phases and elements may have used any of our builds. Put on one zero, their energies agreed within 0.13 meV per atom in nine of ten, but about one magnetic run in fifty ended in another state."}, "notes": ["The values with spin–orbit coupling rest on a further run, with no atom moved. All the others leave it out.", "The hull is built from a list of measured and predicted phases of these elements, in the same method. Most of those were relaxed by a learned potential and then loosely by DFT, which in a few left the potential's cell as it was.", "The formation energy leaves out zero-point energy, which matters with so much hydrogen.", "The cohesive energy is relative to free atoms, and not to free molecules.", "An organic compound can lie far above the hull and still keep, since its bonds change only over high barriers.", "The groups are judged by their atoms' distances, and leave out bonds to metals.", "A label such as C1 counts that element's sites, in the structure's order.", "The formation energy is relative to graphite, H₂ molecules, O₂ molecules, orthorhombic S₈ and solid I₂.", "Our list of phases has no other structure of this formula, so none was compared.", "In a crystal of molecules, the gap in r²SCAN+rVV10 was typically 35 to 45% narrower than by G₀W₀ in our tests."], "structure": {"cell": {"a": 10.045, "b": 11.331, "c": 12.358, "beta": 124.47}, "sites": [["C", "4e", 0.0044, 0.2309, 0.179], ["C", "4e", 0.0636, 0.7086, 0.2536], ["C", "4e", 0.1584, 0.6037, 0.295], ["C", "4e", 0.1626, 0.5496, 0.3972], ["C", "4e", 0.2316, 0.5549, 0.2294], ["C", "4e", 0.3077, 0.6381, 0.1886], ["C", "4e", 0.3416, 0.6146, 0.0964], ["C", "4e", 0.3777, 0.7475, 0.2541], ["C", "4e", 0.464, 0.6978, 0.7144], ["H", "4e", 0.0433, 0.7367, 0.6738], ["H", "4e", 0.0835, 0.1973, 0.6923], ["H", "4e", 0.3667, 0.7178, 0.8303], ["H", "4e", 0.4651, 0.118, 0.7496], ["O", "4e", 0.2325, 0.0519, 0.7129], ["S", "4e", 0.0525, 0.6264, 0.4399], ["S", "4e", 0.4578, 0.7229, 0.0936], ["I", "4e", 0.2599, 0.0217, 0.4618], ["I", "4e", 0.3006, 0.0929, 0.0106]], "relaxed_in": "r²SCAN+rVV10", "before_relaxation": {"source": "a measured one from the Crystallography Open Database", "space_group": "P2_1/c", "cell": {"a": 10.191, "b": 11.483, "c": 12.475, "beta": 123.54}, "sites": [["C", "4e", 0.0026, 0.2283, 0.1827], ["C", "4e", 0.062, 0.705, 0.2508], ["C", "4e", 0.1577, 0.6023, 0.2934], ["C", "4e", 0.1625, 0.5519, 0.3945], ["C", "4e", 0.2324, 0.5531, 0.2295], ["C", "4e", 0.3112, 0.6343, 0.1914], ["C", "4e", 0.3411, 0.6129, 0.0983], ["C", "4e", 0.3827, 0.7412, 0.2569], ["C", "4e", 0.4647, 0.7053, 0.7165], ["H", "4e", 0.0462, 0.7488, 0.6834], ["H", "4e", 0.0696, 0.2093, 0.6996], ["H", "4e", 0.3732, 0.7291, 0.8217], ["H", "4e", 0.4807, 0.1359, 0.7495], ["O", "4e", 0.2321, 0.0512, 0.713], ["S", "4e", 0.0539, 0.6285, 0.4373], ["S", "4e", 0.4562, 0.7194, 0.0947], ["I", "4e", 0.2607, 0.0195, 0.4646], ["I", "4e", 0.2956, 0.0878, 0.0072]]}}, "values": {"formation_energy_eV_per_atom": 0.102, "energy_above_hull_meV_per_atom": 320, "cohesive_energy_eV_per_atom": 4.93, "band_gap_eV": 2.62, "gap_is_direct": true, "least_direct_gap_eV": 2.62, "density_g_per_cm3": 2.56, "volume_Å3_per_atom": 16.11, "magnetic_order": "none", "formation_energy_with_spin_orbit_eV_per_atom": 0.104, "band_gap_with_spin_orbit_eV": 2.57, "least_direct_gap_with_spin_orbit_eV": 2.57, "covalent_groups_of_non_metals_per_formula_unit": {"C9H4I2OS2": 1}, "dimensions_of_bonding": 0, "is_polar": false, "nearest_neighbours_Å": {"C–H": 1.08, "C–O": 1.23, "C–C": 1.36, "C–S": 1.71, "C–I": 2.07}, "neighbours": {"C1 and C9": "1 H at 1.08 Å, 1 C at 1.36 to 1.37 Å and 1 S at 1.71 Å (C–C–S 111°)", "C2 and C8": "1 H at 1.08 Å and 2 C at 1.36 to 1.43 Å (C–C–C 114°)", "C3 and C6": "3 C at 1.38 to 1.47 Å", "C4 and C7": "1 C at 1.38 to 1.39 Å, 1 S at 1.71 Å (C–C–S 111 to 112°) and 1 I at 2.07 Å", "C5": "1 O at 1.23 Å and 2 C at 1.47 Å", "H1, H2, H3 and H4": "1 C at 1.08 Å", "O": "1 C at 1.23 Å", "S1 and S2": "2 C at 1.71 Å (93° apart)", "I1 and I2": "1 C at 2.07 Å"}, "lowest_mixture_of_other_formulas": [{"formula": "C", "share_of_atoms": 0.477}, {"formula": "(H3O)I·2H2O", "space_group": "Cc", "share_of_atoms": 0.204, "formation_energy_eV_per_atom": -0.923, "structure_is_by_analogy": true}, {"formula": "CH4", "space_group": "I-43m", "share_of_atoms": 0.116, "formation_energy_eV_per_atom": -0.258, "structure_is_from": "the Materials Project"}, {"formula": "S", "share_of_atoms": 0.111}, {"formula": "I2", "share_of_atoms": 0.093}], "energy_above_that_mixture_meV_per_atom": 320}, "measured": ["Measured at 298 K: a = 10.191 Å, b = 11.483 Å, c = 12.475 Å and β = 123.54° (Cheng, Acta Crystallographica E, 2011; COD 2229350). The relaxed volume is 4.7% smaller. In the measured cell, the relaxed fractional coordinates put every atom but H within 0.09 Å of its measured place, and every H within 0.26 Å. A measured place of H is often rough, above all where it was found with X-rays, which hardly see H and put it too near the atom that it is bonded to."], "notes_on_the_results": {"notes": ["DFT reaches this structure both by itself and after a learned potential has taken the relaxation's first steps. No distortion of lower symmetry was looked for, except any that an order of spins or orbitals brings, so the crystal may be unstable against one.", "The strongest bonds, judged by their lengths, form separate C₉H₄OS₂I₂ groups, and the shortest contact between those is H–O at 2.14 Å. Between atoms other than H it is C–O at 3.12 Å.", "No moments survive from a start with parallel spins.", "The band gap is direct, at the zone-boundary point k = (0.5, 0, 0). Here k is in the reciprocal axes of the conventional cell."]}, "run_times": {"relaxation_and_ground_state": ["The learned potential PET-MAD, first guess at the structure, which DFT may not use (72 atoms): 35 s on 4 vCPUs (AMD EPYC).", "r²SCAN+rVV10 single point, 3 runs (72 atoms): from 27 s (6 k-points) to 40 s (8 k-points, spin-polarised) on 16 vCPUs (Intel Xeon), summing to 97 s.", "r²SCAN+rVV10 relaxation, 4 runs (72 atoms): from 29 s (36 k-points, 2 steps) to 66 s (8 k-points, 11 steps) on 16 vCPUs (Intel Xeon), summing to 2.8 min.", "r²SCAN+rVV10 single point with band energies, 2 runs (72 atoms, 8 k-points): 23 s (bands at 12 k-points) and 61 s (bands at 36 k-points) on 16 vCPUs (Intel Xeon).", "r²SCAN+rVV10+SOC single point with band energies (72 atoms, 6 k-points, bands at 13 k-points): 32 s on 16 vCPUs (AMD EPYC).", "Together these used 1.7 vCPU-hours."]}}